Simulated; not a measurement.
{"reaction": "In(allyl)Me2 → InMe2 + allyl", "what": "Loss of allyl from (allyl)dimethylindium as a radical, in the gas", "ligands": {"allyl": "allyl", "Me": "methyl"}, "about": "Each species is calculated as one uncharged molecule in vacuum, in its lowest form found, whatever its form in a real solid, liquid or vapour. Molecules are chosen to fill series, and some have never been made.", "series": ["Loss of allyl from M(allyl)Me2 as a radical, in the gas", "Loss of X from InMe2X as a radical, in the gas", "Loss of allyl from In(allyl)Z2 as a radical, in the gas"], "method": {"program": "The DFT code, in Gaussian basis sets, with all electrons and scalar relativity (X2C).", "structures": "Shapes, conformers and spins were searched with the learned potential OrbMol-v2. The lowest few of each spin were then relaxed in PBE0-D3(BJ), which also gave the harmonic vibrations. That used x2c-TZVPPall on C and H, and the energies' basis on other atoms.", "energies": "Single points on those structures, each with a search for lower electronic states, in x2c-TZVPPall (quadruple zeta from K on) with added diffuse functions, and with no counterpoise correction. Open shells are unrestricted, and so is a singlet where that lowers it. Each species has the spin that is lowest in ωB97M-V, which is the main method. ωB97M(2) is a double hybrid.", "CCSD(T)": "On restricted Hartree–Fock orbitals, in x2c-TZVPPall, plus MP2's change on going to x2c-QZVPPall with added diffuse functions. Hf to Hg instead have cc-pwCVTZ-PP and cc-pwCVQZ-PP, with core potentials. The valence is correlated, with any shells just under it, and the rest is frozen. It isn't extrapolated to a complete basis. Where CCSD(T)'s reference wasn't Hartree–Fock's lowest determinant, both runs of MP2 kept that reference, by maximum overlap. ", "thermal_terms": "An ideal gas at 1 bar, of rigid rotors with PBE0-D3(BJ)'s unscaled harmonic vibrations. The entropy of modes under about 100 cm⁻¹ is damped by Grimme's formula. Only one conformer counts, so entropies and free energies of floppy molecules are rough. All the methods share these terms, and the spin–orbit shift.", "charges_and_bond_orders": "Intrinsic charges and spin populations come from the DFT code's own form of intrinsic atomic orbitals, and bond orders are Wiberg–Mayer indices in similar orbitals.", "spin_orbit_coupling": "Its shift is that of self-consistent two-component PBE0, in a triple-zeta basis with spin–orbit core potentials on heavy atoms. A light degenerate radical has its first-order lowering instead, and a free F, Cl or Br atom has its hydride's shift plus that lowering (an atom's from the DFT code's built-in PBE atom)."}, "check_against_measurements": "This reaction counts as unchecked, as the check had too few cases like it. On 36 measured main-group bond enthalpies (nearly all to H, halogens or alkyls, and none of them to Ga or In), ωB97M-V is off by a mean of 10 kJ/mol (3.1%), and passes the marks that were set beforehand.", "check_of_the_search": "Of 139 random reactions that were searched again, with 2.5 times the effort and other random starts, 0 of 263 species and 2 of 32 saddles came out over 4 kJ/mol lower. The largest fall in a barrier was 41 kJ/mol (13%). The reaction enthalpies moved by a mean of 0.1 kJ/mol (0.04%). That leaves out 1 whose repeat hadn't ended.", "doubts": ["Some of these results are doubtful; see the notes after them."], "products_less_reactants": {"enthalpy_at_298_K_kJ_per_mol": {"ωB97M-V": 205.3, "PBE0-D3(BJ)": 192.2, "r²SCAN-D4": 175.9, "ωB97M(2)": 209.5, "CCSD(T)": 206.1}, "agreement": "The 5 values agree on its sign. They span 34 kJ/mol, or 16% of ωB97M-V's.", "its_parts_kJ_per_mol": {"ωB97M-V electronic energy": 216.7, "spin–orbit shift": -0.1, "PBE0-D3(BJ) zero-point energy": -11.9, "heating to 298 K": 0.6}, "PBE0-D3(BJ)_entropy_at_298_K_J_per_mol_K": 158, "ωB97M-V_Gibbs_energy_at_1_bar_kJ_per_mol": {"298 K": 158, "500 K": 123, "700 K": 89}, "D3(BJ)_dispersion's_part_of_PBE0's_value_kJ_per_mol": 9.9}, "the_broken_bond_in_PBE0-D3(BJ)": {"ligand": "allyl", "binds": "by 1 of its 3 possible donor atoms", "distances_Å": {"In–C": [2.201, 2.764, 3.384]}, "sum_of_those_bonds'_orders": 0.9, "relaxed_force_constant_N_per_m": 157, "ligand's_intrinsic_charge_e": -0.35, "ligand's_Bader_charge_e": -0.45, "electronic_energy_to_part_the_unrelaxed_fragments_kJ_per_mol": 252, "their_relaxation_afterwards_kJ_per_mol": {"the rest": -3, "the ligand": -46}}, "ceilings_on_the_rate": {"method": "A rough ceiling, as no path was searched: the equilibrium constant, times the rate at which the two products would rejoin if every collision of hard spheres 5 Å across did so, and at most kT/h. A barrier to rejoining, a change of spin or the need to line up makes the real rate lower, perhaps by powers of ten. It's the forward rate alone, in the high-pressure limit, so a small molecule at a reactor's pressure can be far slower, and a surface far faster. The rates aren't checked against measurements, and an error of 10 kJ/mol changes one 8-fold at 300 °C. The methods share their entropies, whose error can be tenfold too, and isn't in the spread.", "200 °C": {"log10_of_the_rate_per_s": {"ωB97M-V": -4.3, "PBE0-D3(BJ)": -2.9, "r²SCAN-D4": -1.1, "ωB97M(2)": -4.8, "CCSD(T)": -4.4}, "spread_across_methods_in_powers_of_ten": 3.7, "in_ωB97M-V": {"set_by": "the products' parting", "ΔH_kJ_per_mol": 204, "log10_of_the_prefactor_of_exp(−ΔH/RT)_per_s": 18.2}}, "300 °C": {"log10_of_the_rate_per_s": {"ωB97M-V": -0.3, "PBE0-D3(BJ)": 0.9, "r²SCAN-D4": 2.4, "ωB97M(2)": -0.7, "CCSD(T)": -0.4}, "spread_across_methods_in_powers_of_ten": 3.1, "in_ωB97M-V": {"set_by": "the products' parting", "ΔH_kJ_per_mol": 203, "log10_of_the_prefactor_of_exp(−ΔH/RT)_per_s": 18.2}}, "400 °C": {"log10_of_the_rate_per_s": {"ωB97M-V": 2.5, "PBE0-D3(BJ)": 3.5, "r²SCAN-D4": 4.8, "ωB97M(2)": 2.2, "CCSD(T)": 2.4}, "spread_across_methods_in_powers_of_ten": 2.6, "in_ωB97M-V": {"set_by": "the products' parting", "ΔH_kJ_per_mol": 202, "log10_of_the_prefactor_of_exp(−ΔH/RT)_per_s": 18.2}}}, "species": [{"species": "In(allyl)Me2", "name": "(allyl)dimethylindium", "formula": "C5H11In", "spin": "singlet", "starts_relaxed": {"by the learned potential": 32, "by DFT, until clearly higher": 2}, "in_PBE0-D3(BJ)": {"bonds_to_the_centre": [{"ligand": "allyl", "count": 1, "binds": "by 1 of its 3 possible donor atoms", "distances_Å": {"In–C": [2.201, 2.764, 3.384]}, "sum_of_those_bonds'_orders": 0.9, "relaxed_force_constant_N_per_m": 157, "ligand's_intrinsic_charge_e": -0.35}, {"ligand": "Me", "count": 2, "distances_Å": {"In–C": 2.158}, "bond_order": 0.86, "relaxed_force_constant_N_per_m": 187, "ligand's_intrinsic_charge_e": -0.32}], "angles_degrees": {"C–In–C": [126], "C–In–allyl": [115, 118]}, "centre's_charge_e": {"intrinsic": 0.98, "Bader": 1.23}, "dipole_moment_D": 0.92, "highest_filled_level_eV": -6.06, "orbital_gap_eV": 5.14, "zero_point_energy_kJ_per_mol": 366.9, "entropy_at_298_K_J_per_mol_K": 439, "strongest_harmonic_infrared_bands_[cm⁻¹,km/mol]": [[732, 53], [743, 57], [889, 46], [999, 68], [1665, 46]], "atoms_Å": "In 0.000 0.000 0.000; C 2.118 0.465 0.377; C 2.201 -0.271 1.650; C 1.810 0.168 2.854; H 2.795 0.089 -0.386; H 2.223 1.543 0.491; H 2.542 -1.303 1.580; H 1.461 1.185 3.001; H 1.861 -0.468 3.727; C -1.385 1.554 0.570; H -2.419 1.255 0.399; H -1.255 1.777 1.631; H -1.179 2.465 0.007; C -0.513 -1.996 -0.641; H -0.214 -2.708 0.131; H 0.020 -2.251 -1.557; H -1.584 -2.098 -0.813"}}, {"species": "InMe2", "name": "dimethylindium", "formula": "C2H6In", "spin": "doublet", "⟨S²⟩_in_ωB97M-V": 0.754, "starts_relaxed": {"by the learned potential": 16, "by DFT, until clearly higher": 1}, "in_PBE0-D3(BJ)": {"bonds_to_the_centre": [{"ligand": "Me", "count": 2, "distances_Å": {"In–C": 2.196}, "bond_order": 0.87, "relaxed_force_constant_N_per_m": 154, "ligand's_intrinsic_charge_e": -0.31}], "angles_degrees": {"C–In–C": [118]}, "centre's_charge_e": {"intrinsic": 0.63, "Bader": 0.77}, "centre's_intrinsic_spin_population": 0.71, "dipole_moment_D": 0.25, "highest_filled_level_eV": -4.88, "orbital_gap_eV": 2.68, "zero_point_energy_kJ_per_mol": 181.3, "entropy_at_298_K_J_per_mol_K": 340, "strongest_harmonic_infrared_bands_[cm⁻¹,km/mol]": [[467, 48], [718, 47], [3043, 39], [3134, 24], [3164, 14]], "atoms_Å": "In 0.000 0.000 0.000; C 1.225 0.946 -1.559; H 1.843 1.720 -1.097; H 1.878 0.186 -1.992; H 0.613 1.384 -2.345; C 0.968 -0.555 1.892; H 0.259 -0.539 2.718; H 1.372 -1.564 1.794; H 1.788 0.138 2.093"}}, {"species": "allyl", "name": "allyl radical", "formula": "C3H5", "smiles": "[CH2]C=C", "spin": "doublet", "⟨S²⟩_in_ωB97M-V": 0.783}], "notes_on_the_results": {"doubts": ["The DFT code warned of allyl in CCSD(T) (reference not lowest), so that method's value is less sure."]}, "run_times": ["search over shapes, conformers and spins, with the learned potential OrbMol-v2, 3 runs (8 to 17 atoms): 23 to 120 s each on 4 vCPUs (AMD EPYC).", "PBE0-D3(BJ) relaxations and vibrations, in the DFT code (17 atoms): 147 s on 8 vCPUs (AMD EPYC).", "single points in four functionals, with PBE0's charges and bond orders, in the DFT code (17 atoms): 124 s on 8 vCPUs (AMD EPYC).", "PBE0-D3(BJ) relaxations and vibrations, in the DFT code, 2 runs (8 to 9 atoms): 36 to 76 s each on 4 vCPUs (AMD EPYC).", "single points in four functionals, with PBE0's charges and bond orders, in the DFT code, 2 runs (8 to 9 atoms): 14 to 70 s each on 4 vCPUs (AMD EPYC).", "PBE0 single points without and with spin–orbit coupling, in the DFT code, 3 runs (8 to 17 atoms): 6 to 22 s each on 4 vCPUs (AMD EPYC).", "CCSD(T) in a triple-zeta basis, and MP2 in a quadruple-zeta one, in the DFT code (17 atoms): 155 s on 16 vCPUs (AMD EPYC).", "CCSD(T) in a triple-zeta basis, and MP2 in a quadruple-zeta one, in the DFT code, 3 runs (8 to 9 atoms): 27 to 49 s each on 8 vCPUs (AMD EPYC).", "PBE0-D3(BJ) single points of the two unrelaxed fragments, in the DFT code (9 atoms): 8 s on 4 vCPUs (AMD EPYC)."]}